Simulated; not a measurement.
{"material": "amorphous SiO₂/largely crystalline HfO₂ with an oxide layer of 50% Be and 50% Sn", "family": "dipole layers between amorphous silica and largely crystalline hafnia", "design": {"dopant": "Sn", "codopant": "Be", "share": 50}, "added_cations_1e14_per_cm2": {"Be": 3.63, "Sn": 3.63}, "method": "Learned potentials made this structure. NEP89 quenched the two films, and PET-MAD relaxed them, and then, with every mass set to 25 u, melted the middle of the stack at 5000 K, held it at 3200 K for 4.5 ps, cooled it to 1400 K in 9 ps and then to 100 K, and relaxed it. r²SCAN at 500 eV (PAW, Γ point, dipole correction) then relaxed it for up to 12 steps, towards 0.12 eV/Å. Atoms tagged 0 stayed where the potentials put them, and those tagged 2 moved as one body. The undoped stacks' and crystalline oxides' values were calculated beforehand in the DFT code, with the same PAW files. A threshold shift is the vacuum step of a blank, which is the same stack with a layer of HfO₂, less this stack's.", "check_against_measurements": "This method missed its check: for six elements, differences between mean shifts were 0.32 V off, where 0.25 was allowed and predicting no change gives 0.44. That supports a large change's direction, and not its size. The other quantities are unchecked. No measured shift was compared for Be. No measured shift was compared for Sn.", "limits": "There is no silicon channel, gate metal or fixed charge, and the layer was put at the interface by hand. The potentials have no explicit long-range electrostatics. PET-MAD's energies favour large dipoles more than r²SCAN's do, so it probably exaggerates differences between layers. The slab's free faces can set its gap. The melt's height is fixed by an assumed volume for each oxide, which the added thickness mostly repeats.", "note": "This is one small glass. Its step scatters from glass to glass by 0.6 to 1.2 V, depending on the layer, so only the mean of many is a prediction. A state's shares are as the DFT code divides it among the atoms, and another division would give other shares.", "zero_of_the_shifts": "The blank only adds HfO₂ to HfO₂, which should shift nothing, yet its vacuum step lies 0.26 ± 0.05 V from that of the stack with no layer, for an unknown cause. So the zero of these shifts is unsure by about that much, and those from the blank were mostly more negative than the measured ones.", "threshold_shift_of_all_cells_V": {"mean": -0.002, "standard_error": 0.074, "cells": 120, "mean_from_the_stack_with_no_layer": 0.257}, "r2SCAN": {"vacuum_step_hafnia_less_silica_eV": -1.607, "slab_gap_eV": 2.766, "highest_filled_state_shares": {"Si": 0.01, "O": 0.94, "Hf": 0.0, "Sn": 0.02, "Be": 0.03}, "lowest_empty_state_shares": {"Si": 0.02, "O": 0.58, "Hf": 0.06, "Sn": 0.33, "Be": 0.01}, "threshold_shift_V": 0.367, "largest_force_left_eV_per_angstrom": 0.073, "dopants": {"Be": {"effective_coordination_number": 3.14, "oxygen_bond_angstrom": 1.551, "share_of_its_oxygens_on_Si": 0.69, "share_of_its_oxygens_on_Hf": 0.23}, "Sn": {"effective_coordination_number": 4.33, "oxygen_bond_angstrom": 1.996, "share_of_its_oxygens_on_Si": 0.69, "share_of_its_oxygens_on_Hf": 0.25}}, "Si_O_Si_bridges": 37, "oxygens_on_one_Si": 22, "O_O_bonds": 0}, "structure_from_the_learned_potentials": {"cell_angstrom": [10.5, 10.5, 29.0], "elements": "Si Si O O O O Si Si O Si Si Si O O Si O O O O O Si Si Si O Si Si O O Si Si O Si O O O O O Si Si O O O O O O O O O O O Si O Si O O O Si O O O Si O O O O O O O O Si Si O O O O O Hf Hf Hf O O O Hf O O O O O Hf O Hf O Hf O O O O Hf O O Hf O Hf Hf Hf O O Hf Hf O Hf O O O O O Hf O O O O O Hf Hf Hf O Hf O Hf O O O O O O Hf O O O O O Hf O Hf O O O Sn Be O Sn O O Sn O Sn Be O Be Be O O O O", "tags": "11101110100010000010101010011111000100001110011001001010010111100110010111211111121212222121212112221222111211222212111221212112221111222222112111111111111111111111", "positions_angstrom": [[1.09, 9.328, 12.472], [8.057, 1.114, 9.472], [2.111, 5.74, 9.829], [2.651, 1.291, 7.489], [10.084, 9.918, 12.547], [0.07, 0.594, 15.146], [1.284, 6.516, 13.477], [8.625, 1.405, 6.38], [3.929, 5.67, 16.558], [2.862, 2.906, 7.42], [1.826, 6.92, 8.773], [10.411, 3.842, 6.33], [7.431, 7.353, 14.189], [6.499, 3.457, 7.653], [7.624, 4.631, 7.697], [4.256, 3.054, 6.498], [7.015, 5.874, 6.874], [8.949, 10.359, 5.957], [7.802, 0.91, 12.964], [7.37, 8.236, 5.832], [9.278, 0.787, 12.261], [3.783, 0.12, 7.527], [3.463, 4.837, 9.905], [3.461, 9.398, 6.496], [6.335, 8.411, 14.544], [7.291, 8.768, 9.038], [8.755, 1.414, 8.023], [5.903, 0.219, 17.644], [3.245, 1.764, 15.022], [7.775, 3.864, 10.548], [1.879, 9.611, 13.877], [1.358, 10.202, 15.283], [2.096, 7.242, 5.627], [6.136, 8.044, 8.148], [7.091, 1.838, 5.894], [4.823, 4.594, 13.965], [9.135, 4.276, 7.243], [0.604, 6.722, 6.114], [6.324, 7.329, 6.684], [3.176, 3.6, 8.878], [0.974, 7.716, 12.401], [1.965, 2.238, 14.238], [7.255, 2.424, 9.998], [7.843, 4.937, 9.261], [9.776, 2.42, 5.748], [7.297, 7.886, 10.409], [1.708, 8.336, 9.524], [1.421, 3.504, 6.913], [3.222, 7.095, 7.95], [9.199, 3.794, 11.23], [3.409, 7.758, 6.471], [8.639, 8.682, 8.079], [4.503, 7.188, 16.624], [4.869, 7.239, 5.963], [4.061, 8.545, 11.052], [10.0, 7.893, 5.849], [8.78, 8.806, 6.43], [1.967, 10.044, 11.29], [7.026, 10.352, 9.286], [4.943, 7.869, 15.254], [4.12, 5.476, 12.816], [10.199, 1.995, 12.876], [3.712, 4.579, 11.506], [5.224, 0.85, 7.302], [3.758, 9.966, 8.988], [2.905, 6.309, 13.448], [4.824, 5.575, 9.388], [0.204, 5.249, 5.493], [0.657, 6.54, 7.731], [2.907, 9.249, 10.198], [5.748, 2.313, 6.781], [9.129, 0.802, 10.638], [5.795, 7.396, 17.647], [8.962, 2.51, 19.619], [7.958, 2.427, 23.501], [6.767, 2.421, 15.495], [7.429, 5.848, 17.944], [4.98, 4.277, 19.461], [4.86, 7.765, 19.455], [3.34, 7.897, 17.57], [5.823, 2.426, 19.857], [2.708, 5.932, 23.495], [9.97, 7.669, 19.241], [10.399, 2.43, 23.444], [5.984, 4.233, 17.788], [7.96, 5.926, 23.496], [2.701, 9.431, 23.499], [10.353, 7.682, 21.487], [9.104, 7.679, 23.074], [0.919, 4.192, 17.731], [6.517, 9.427, 21.974], [1.039, 2.495, 19.781], [9.105, 0.676, 23.076], [1.026, 5.862, 19.86], [7.63, 4.174, 21.684], [8.382, 7.715, 17.724], [8.957, 5.907, 19.446], [3.851, 0.678, 23.074], [5.104, 0.677, 21.489], [7.633, 0.674, 21.688], [2.079, 2.493, 17.837], [5.104, 7.676, 21.487], [3.852, 7.68, 23.071], [3.854, 4.179, 23.076], [9.985, 0.887, 19.361], [6.372, 9.352, 19.75], [0.865, 0.822, 17.888], [1.268, 5.932, 21.968], [7.563, 9.673, 17.781], [9.015, 9.578, 19.284], [6.518, 5.926, 21.973], [7.632, 7.678, 21.686], [5.104, 4.177, 21.491], [10.355, 0.678, 21.488], [1.042, 9.271, 19.675], [10.4, 5.931, 23.441], [2.221, 5.754, 18.233], [6.971, 9.666, 15.468], [3.763, 9.405, 19.603], [2.382, 7.682, 21.68], [2.383, 0.681, 21.682], [2.707, 0.461, 15.952], [6.517, 2.424, 21.974], [5.331, 4.14, 15.808], [1.265, 9.431, 21.969], [3.639, 2.838, 16.227], [5.084, 0.592, 19.365], [10.396, 9.431, 23.443], [1.268, 2.43, 21.971], [2.706, 2.431, 23.5], [3.21, 3.876, 18.716], [0.824, 6.86, 14.973], [6.688, 4.617, 11.471], [6.304, 5.95, 19.782], [5.142, 9.427, 23.442], [9.105, 4.175, 23.071], [5.148, 2.427, 23.448], [5.15, 5.931, 23.447], [7.953, 9.427, 23.507], [2.382, 4.18, 21.684], [3.308, 1.064, 18.573], [10.052, 4.152, 19.339], [10.354, 4.176, 21.486], [2.276, 9.771, 18.197], [8.104, 4.664, 14.024], [8.636, 0.914, 17.451], [4.558, 1.392, 14.148], [6.389, 0.744, 14.293], [0.774, 7.6, 16.242], [0.665, 7.06, 17.702], [9.653, 3.964, 13.163], [0.661, 5.141, 12.94], [8.697, 4.211, 17.587], [8.588, 2.642, 16.37], [5.17, 6.723, 12.331], [6.171, 6.29, 10.597], [7.537, 5.903, 14.607], [3.742, 6.111, 19.54], [4.867, 8.354, 12.278], [0.42, 1.907, 14.39], [10.039, 3.087, 15.124], [5.719, 9.271, 13.279], [6.78, 5.577, 15.947], [1.184, 9.077, 16.445]]}, "structure_after_r2SCAN": {"cell_angstrom": [10.5, 10.5, 29.0], "elements": "Si Si O O O O Si Si O Si Si Si O O Si O O O O O Si Si Si O Si Si O O Si Si O Si O O O O O Si Si O O O O O O O O O O O Si O Si O O O Si O O O Si O O O O O O O O Si Si O O O O O Hf Hf Hf O O O Hf O O O O O Hf O Hf O Hf O O O O Hf O O Hf O Hf Hf Hf O O Hf Hf O Hf O O O O O Hf O O O O O Hf Hf Hf O Hf O Hf O O O O O O Hf O O O O O Hf O Hf O O O Sn Be O Sn O O Sn O Sn Be O Be Be O O O O", "tags": "11101110100010000010101010011111000100001110011001001010010111100110010111211111121212222121212112221222111211222212111221212112221111222222112111111111111111111111", "positions_angstrom": [[1.196, 9.113, 12.402], [8.098, 1.072, 9.468], [2.147, 5.747, 9.829], [2.651, 1.291, 7.489], [10.176, 9.668, 12.459], [0.276, 0.372, 15.046], [1.395, 6.313, 13.373], [8.625, 1.405, 6.38], [4.206, 5.357, 16.443], [2.862, 2.906, 7.42], [1.826, 6.92, 8.773], [10.411, 3.842, 6.33], [7.618, 7.01, 13.907], [6.499, 3.457, 7.653], [7.624, 4.631, 7.697], [4.256, 3.054, 6.498], [7.015, 5.874, 6.874], [8.949, 10.359, 5.957], [7.986, 0.719, 12.889], [7.37, 8.236, 5.832], [9.435, 0.569, 12.157], [3.783, 0.12, 7.527], [3.49, 4.83, 9.89], [3.461, 9.398, 6.496], [6.58, 8.091, 14.364], [7.291, 8.768, 9.038], [8.755, 1.414, 8.023], [6.204, -0.154, 17.48], [3.474, 1.496, 14.857], [7.868, 3.825, 10.541], [2.009, 9.33, 13.8], [1.541, 9.946, 15.207], [2.096, 7.242, 5.627], [6.136, 8.044, 8.148], [7.091, 1.838, 5.894], [4.996, 4.414, 13.858], [9.135, 4.276, 7.243], [0.604, 6.722, 6.114], [6.324, 7.329, 6.684], [3.176, 3.6, 8.878], [1.133, 7.502, 12.266], [2.197, 1.966, 14.072], [7.326, 2.383, 10.028], [7.843, 4.937, 9.261], [9.776, 2.42, 5.748], [7.317, 7.857, 10.39], [1.715, 8.339, 9.51], [1.421, 3.504, 6.913], [3.222, 7.095, 7.95], [9.333, 3.716, 11.118], [3.409, 7.758, 6.471], [8.639, 8.682, 8.079], [4.793, 6.873, 16.483], [4.869, 7.239, 5.963], [4.12, 8.476, 11.005], [10.0, 7.893, 5.849], [8.78, 8.806, 6.43], [2.04, 9.969, 11.299], [7.026, 10.352, 9.286], [5.212, 7.546, 15.102], [4.225, 5.341, 12.79], [10.404, 1.76, 12.724], [3.762, 4.5, 11.468], [5.224, 0.85, 7.302], [3.758, 9.966, 8.988], [3.016, 6.127, 13.496], [4.858, 5.563, 9.375], [0.204, 5.249, 5.493], [0.657, 6.54, 7.731], [2.957, 9.204, 10.181], [5.748, 2.313, 6.781], [9.221, 0.652, 10.548], [6.093, 7.063, 17.501], [9.269, 2.153, 19.485], [8.278, 2.056, 23.343], [7.02, 2.075, 15.406], [7.733, 5.488, 17.779], [5.287, 3.92, 19.3], [5.162, 7.414, 19.31], [3.641, 7.613, 17.402], [6.132, 2.066, 19.687], [3.028, 5.561, 23.336], [10.278, 7.301, 19.09], [10.72, 2.059, 23.285], [6.256, 3.9, 17.61], [8.28, 5.555, 23.338], [3.021, 9.06, 23.34], [10.674, 7.312, 21.329], [9.424, 7.308, 22.915], [1.216, 3.82, 17.572], [6.838, 9.056, 21.815], [1.348, 2.132, 19.633], [9.425, 0.305, 22.917], [1.337, 5.492, 19.703], [7.951, 3.803, 21.526], [8.701, 7.346, 17.555], [9.266, 5.544, 19.287], [4.172, 0.308, 22.916], [5.424, 0.306, 21.331], [7.953, 0.304, 21.529], [2.387, 2.124, 17.684], [5.424, 7.306, 21.328], [4.172, 7.309, 22.912], [4.174, 3.808, 22.917], [10.28, 0.521, 19.221], [6.685, 8.987, 19.591], [1.16, 0.472, 17.761], [1.588, 5.561, 21.809], [7.861, 9.286, 17.634], [9.323, 9.205, 19.128], [6.838, 5.555, 21.814], [7.952, 7.308, 21.527], [5.424, 3.807, 21.332], [10.675, 0.308, 21.33], [1.348, 8.906, 19.543], [10.721, 5.56, 23.282], [2.526, 5.371, 18.07], [7.265, 9.302, 15.31], [4.07, 9.054, 19.48], [2.702, 7.312, 21.521], [2.703, 0.311, 21.524], [2.918, 0.213, 15.808], [6.837, 2.054, 21.816], [5.617, 3.828, 15.636], [1.585, 9.061, 21.81], [3.896, 2.553, 16.061], [5.394, 0.234, 19.201], [10.716, 9.061, 23.285], [1.589, 2.06, 21.812], [3.027, 2.06, 23.341], [3.512, 3.508, 18.573], [0.808, 6.665, 14.818], [6.808, 4.587, 11.482], [6.615, 5.586, 19.624], [5.463, 9.056, 23.283], [9.425, 3.805, 22.913], [5.469, 2.056, 23.289], [5.47, 5.56, 23.288], [8.273, 9.057, 23.348], [2.703, 3.81, 21.526], [3.628, 0.7, 18.402], [10.356, 3.79, 19.186], [10.675, 3.806, 21.327], [2.58, 9.415, 18.075], [8.25, 4.293, 13.885], [8.928, 0.547, 17.318], [4.8, 1.12, 14.011], [6.602, 0.415, 14.208], [0.965, 7.325, 16.122], [0.984, 6.711, 17.553], [9.856, 3.719, 13.038], [0.836, 4.921, 12.808], [8.976, 3.835, 17.436], [8.878, 2.259, 16.222], [5.214, 6.617, 12.277], [6.256, 6.215, 10.552], [7.733, 5.584, 14.414], [4.048, 5.761, 19.366], [4.943, 8.224, 12.209], [0.656, 1.664, 14.239], [10.284, 2.839, 14.974], [5.914, 9.052, 13.186], [7.035, 5.295, 15.79], [1.41, 8.793, 16.346]]}, "run_times": ["melt and quench of 2 cells with the learned potential PET-MAD, 64 runs (164 atoms): 2,167 to 7,486 s each on 4 vCPUs (AMD EPYC, Intel Xeon).", "r²SCAN relaxation, 128 runs (164 atoms): 135 to 988 s each on 16 vCPUs (AMD EPYC, Intel Xeon).", "HSE06 single point, 4 runs (164 atoms): 730 to 1,393 s each on 16 vCPUs (AMD EPYC, Intel Xeon)."]}